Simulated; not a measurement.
{"formula": "Nb2MoRh", "space_group": "P4/mmm", "property": "orbital make-up of the electronic states", "method": {"name": "r²SCAN, with Löwdin's projections of the states", "program": "our DFT code", "known_error": "In our tests on 61 crystals, our DFT code and VASP agreed within 0.05 eV on a centre and 1 point on a share nine times in ten, but another choice of orbitals often changes a share by 10 to 60% of itself, and typically moves a centre by 0.1 eV, or by 0.3 for an early metal's d and 0.7 for a metal's p."}, "notes": ["Our DFT code projects the states on free atoms' orbitals, made orthogonal by Löwdin's method, and our own script averages over energy, so counts and shares are approximate.", "A shell's centre is the mean energy of the middle 80% of its filled states, over all its element's atoms, and its marks are the means around their 10% and 90% points. Its count includes its share of the bonds, so a formally empty shell has one too.", "Energies are from the Fermi level, and states are counted down to −12 eV, or −17 for Nb 4d and Mo 4d. A shell may have gaps between its marks, so its centre is a mean and needn't be a level. Weight in a distant band can pull a mark far out, and the centre too.", "Densities of states are of both spins, and are converged to about 5%, except beside narrow peaks and in dips. Those at the Fermi level are averaged over about 0.1 eV, so beside a steep edge they take in its tail.", "The rest of the states lies in shells that aren't named, such as most elements' outer s, or in no orbital, as between the atoms. Most metals' empty p shells aren't projected on, so their neighbours' counts and shares take in part of that weight."], "structure": {"cell": {"a": 4.473, "c": 3.256}, "sites": [["Nb", "2e", 0, 0.5, 0.5], ["Mo", "1a", 0, 0, 0], ["Rh", "1c", 0.5, 0.5, 0]], "relaxed_in": "r²SCAN", "starting_structure": "a calculated one from the Alexandria database"}, "values": {"filled_shells": {"Nb 4d": {"electrons_per_atom": 4.1, "centre_eV": -2.87, "lower_mark_eV": -4.8, "upper_mark_eV": -0.8}, "Mo 4d": {"electrons_per_atom": 5.3, "centre_eV": -2.45, "lower_mark_eV": -4.5, "upper_mark_eV": -0.9}, "Rh 4d": {"electrons_per_atom": 8.2, "centre_eV": -3.57, "lower_mark_eV": -4.8, "upper_mark_eV": -1.4}}, "states_at_the_fermi_level_per_eV_per_atom": 0.79, "mean_states_per_eV_per_atom_in_ranges_from_the_fermi_level": {"−1.5 to 0 eV": 0.75, "−0.3 to 0 eV": 0.63, "0 to 0.3 eV": 0.93, "0 to 1.5 eV": 1.01}, "shares_at_the_fermi_level_percent": {"Nb 4d": 52, "Rh 4d": 29, "Mo 4d": 10, "the rest": 10}, "states_at_the_fermi_level_per_eV_per_atom_of_its_element": {"Nb 4d": 0.82, "Mo 4d": 0.31, "Rh 4d": 0.9}}, "ground_state": {"method": "r²SCAN", "program": "our DFT code", "energy_above_hull_meV_per_atom": 44, "magnetic_order": "none"}, "notes_on_the_results": {"notes": ["Within 1.5 eV of the Fermi level the density of states, per eV and atom and averaged over about 0.1 eV, is highest (1.36) at +0.50 eV. It stays above half of that from −0.13 to +1.43 eV. Within 1.5 eV of the Fermi level it is lowest (0.55) at −0.80 eV."]}, "run_times": {"this_property": ["Our DFT code, r²SCAN single point with density of states (4 atoms, 704 k-points, 4,500-point k-mesh for the density of states): 34 s on 4 vCPUs (Intel Xeon)."]}}